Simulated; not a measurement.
{"formula": "C20H24As2Cl2O4S4", "space_group": "P-1", "property": "Bader charges", "method": {"name": "r²SCAN+rVV10, with Bader's analysis of the density", "program": "our DFT code", "known_error": "In our tests on over 100 crystals, our DFT code's and VASP's mean charges of an element differed by 0.01 e in the median, and by about 0.3 e at most, in perchlorates, where our DFT code's match a calculation with all the electrons."}, "notes": ["Sites are numbered by element in the order of the structure's list, and are given only where an element's atoms differ by 0.05 e or more.", "A Bader charge is not an oxidation state: in a salt it's usually smaller, and in an alloy it also counts how the atoms share the space.", "Our own script averages the atoms' charges, and gives any maximum of the density on a bond between two like atoms of a non-metal or metalloid to those atoms.", "The remaining notes are on the crystal's structure and ground state.", "In a crystal of molecules, the gap in r²SCAN+rVV10 was typically 35 to 45% narrower than by G₀W₀ in our tests."], "values": {"mean_charges_e": {"C": 0.18, "H": 0.06, "As": 0.99, "O": -1.16, "S": -0.31, "Cl": -0.54}, "charges_of_unlike_sites_e": {"C1": -0.02, "C2": 0.01, "C3": 0.52, "C4": -0.03, "C5": 0.0, "C6": -0.08, "C7": 0.53, "C8": -0.08, "C9": 0.44, "C10": 0.46}, "mean_basin_volumes_Å3": {"C": 9.0, "H": 6.4, "As": 21.9, "O": 13.8, "S": 28.3, "Cl": 33.7}}, "structure": {"cell": {"a": 8.255, "b": 9.249, "c": 9.591, "alpha": 117.61, "beta": 100.76, "gamma": 98.19}, "sites": [["C", "2i", 0.0156, 0.1775, 0.2722], ["C", "2i", 0.0516, 0.1258, 0.8979], ["C", "2i", 0.1045, 0.9761, 0.8383], ["C", "2i", 0.1193, 0.8808, 0.1605], ["C", "2i", 0.1862, 0.1845, 0.3282], ["C", "2i", 0.1736, 0.2904, 0.0265], ["C", "2i", 0.2381, 0.0344, 0.274], ["C", "2i", 0.3133, 0.3512, 0.4391], ["C", "2i", 0.3224, 0.8346, 0.8354], ["C", "2i", 0.4633, 0.9036, 0.2908], ["H", "2i", 0.0207, 0.7048, 0.6846], ["H", "2i", 0.1096, 0.3703, 0.1098], ["H", "2i", 0.1573, 0.7634, 0.1136], ["H", "2i", 0.2661, 0.4508, 0.4282], ["H", "2i", 0.2561, 0.7504, 0.8697], ["H", "2i", 0.2806, 0.2718, 0.0962], ["H", "2i", 0.2953, 0.7703, 0.7017], ["H", "2i", 0.3942, 0.8215, 0.3255], ["H", "2i", 0.4346, 0.3481, 0.4095], ["H", "2i", 0.4506, 0.8342, 0.1592], ["H", "2i", 0.4594, 0.8684, 0.8917], ["H", "2i", 0.4021, 0.0527, 0.6402], ["As", "2i", 0.1583, 0.2617, 0.6803], ["O", "2i", 0.2727, 0.9893, 0.8956], ["O", "2i", 0.4062, 0.0531, 0.3359], ["S", "2i", 0.2732, 0.4203, 0.9496], ["S", "2i", 0.3741, 0.4191, 0.6605], ["Cl", "2i", 0.0691, 0.6299, 0.3617]], "relaxed_in": "r²SCAN+rVV10", "starting_structure": "a measured one from the Crystallography Open Database"}, "ground_state": {"method": "r²SCAN+rVV10", "program": "our DFT code", "energy_above_hull_meV_per_atom": 181, "magnetic_order": "none"}, "run_times": {"this_property": ["Our DFT code, r²SCAN+rVV10 single point with Bader charges (56 atoms, 80 k-points): 42 s on 16 vCPUs (AMD EPYC)."]}}